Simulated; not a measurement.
{"material": "amorphous Sr₀.₇Dy₀.₃O₁.₁₅ on 4H-SiC", "family": "amorphous insulators on GaN and silicon carbide", "design": {"channel": "4H-SiC", "host": "Sr", "guest": "Dy", "share": 0.3, "nitrogen": 0}, "what": "one cell of amorphous Sr₀.₇Dy₀.₃O₁.₁₅", "formula": "Dy14Sr32O53", "method": "Quenched from the melt with the learned potential PET-MAD, which also gave the vibrations, and relaxed with its cell in r²SCAN (our DFT code). The gap with vibrations is from one snapshot, so its difference from the gap at rest is noisy. A gap is at Γ. It passes over one filled level for every 20 anions, and up to as many empty ones that are spread over fewer than ten atoms. Our DFT code is version 0.2.0, and VASP is version 6.6.1, in our patched build r10. PET-MAD gives forces in two ways, as the gradient of its energy and by a quicker direct prediction, which needn't agree with it. This cell was quenched with the gradient, and the glasses in the method's own check against measurements with the direct forces. The optical permittivity is from r²SCAN in VASP.", "check_against_measurements": {"summary": "Barriers for holes were compared with 18 photoemission values from three groups, mostly of simple oxides on GaN. A change of insulator within one group's values was 0.63 eV off, against 1.03 eV for predicting no change, but among the metal oxides alone it was hardly better than predicting no change. Barriers for electrons failed the same check (1.6 eV off, no better than no change), and oxynitrides, the interface's own dipole and the other properties are unchecked.", "properties": {"barrier for holes": {"bar": "missed, with an error in a change of 0.63 eV, where 0.5 was allowed and predicting no change gives 1.03", "least_change_taken_as_resolved": "0.65 eV"}}, "failed": {"barrier for electrons": "an error in a change of 1.63 eV, against a bar of 0.50 and 1.60 for predicting no change"}}, "known_limit": "Against 12 measured cases on GaN and SiC, ten of this method's conduction edges were within about 0.8 eV, as often high as low. MgO's was about 3 eV too low, and that of an oxide of Al and Ti 1.5 eV too high. So a change in the barrier for electrons between insulators was no better than predicting none. Where our DFT code holds a lanthanide's 4f shell in the core, it uses pslibrary's PAW files with an added f projector. That projector was set by agreement with VASP, so a repeat in VASP isn't wholly independent.", "caveats": ["The learned potential treated Dy as Y. DFT has Dy with its 4f shell in the core, so the edges leave out any 4f levels.", "By our own rule, a cell is partly crystallised if its cations' strongest Bragg peak is over half a perfect crystal's. Glassy ones have 0.15 to 0.4 of it, and some lie between.", "The hybrid's gaps of these glasses can miss those of real films by about 2 eV either way. Silica's is 9.9 eV against a measured 8.9 (Afanas'ev and Stesmans, 2000), and MgO's barriers on GaN are 2.3 eV for holes and 0.1 for electrons, against a measured 1.2 and 2.8 (Supardan and colleagues, 2019)."], "quench_ps": 13.8, "partly_crystallised": false, "density_g_cm3": 5.498, "optical_permittivity_zz": 3.481, "gap_ev": {"r2scan": 3.052, "hse06": 3.992, "dielectric_dependent_pbe0": 5.035, "dielectric_dependent_pbe0_with_vibrations": 4.739}, "cations": {"Dy": {"anions_around": 5.214, "median_bond_angstrom": 2.234}, "Sr": {"anions_around": 5.531, "median_bond_angstrom": 2.536}}, "largest_force_left_ev_angstrom": 0.045, "structure_from_learned_potential": {"lattice_angstrom": [[12.268, 0.0, 0.0], [0.0, 12.268, 0.0], [0.0, 0.0, 12.268]], "sites_fractional": [["Dy", 0.0783, 0.4797, 0.7183], ["O", 0.9843, 0.4989, 0.5616], ["O", 0.6877, 0.2156, 0.6304], ["Sr", 0.3681, 0.4718, 0.4346], ["Dy", 0.9685, 0.8088, 0.055], ["Sr", 0.5476, 0.9677, 0.4881], ["Sr", 0.6135, 0.178, 0.2733], ["Sr", 0.5516, 0.8025, 0.7175], ["O", 0.1247, 0.6394, 0.78], ["O", 0.6041, 0.5829, 0.1692], ["O", 0.3142, 0.3493, 0.0746], ["Sr", 0.8014, 0.9333, 0.7762], ["O", 0.9271, 0.4498, 0.7904], ["Sr", 0.893, 0.4476, 0.9762], ["O", 0.3982, 0.2303, 0.658], ["Sr", 0.0192, 0.8202, 0.3183], ["Sr", 0.6934, 0.4567, 0.2996], ["O", 0.4483, 0.6456, 0.5242], ["Dy", 0.5407, 0.2866, 0.5665], ["Sr", 0.0372, 0.0065, 0.5884], ["O", 0.6606, 0.6768, 0.924], ["O", 0.2414, 0.1202, 0.993], ["Sr", 0.3451, 0.141, 0.3729], ["O", 0.0191, 0.9565, 0.1717], ["Sr", 0.3046, 0.6593, 0.6731], ["Dy", 0.4821, 0.9219, 0.2161], ["Sr", 0.202, 0.9502, 0.0751], ["O", 0.9861, 0.991, 0.7771], ["Sr", 0.925, 0.0736, 0.9587], ["Dy", 0.3894, 0.1931, 0.0546], ["Dy", 0.9843, 0.5742, 0.1747], ["O", 0.6285, 0.9796, 0.3132], ["Sr", 0.1868, 0.6401, 0.9699], ["O", 0.4969, 0.2079, 0.9164], ["Dy", 0.2816, 0.8767, 0.5014], ["Dy", 0.5947, 0.5583, 0.5616], ["O", 0.1859, 0.3512, 0.7822], ["Sr", 0.2189, 0.2766, 0.5935], ["O", 0.6909, 0.6351, 0.4293], ["O", 0.3712, 0.75, 0.8236], ["Dy", 0.0621, 0.8166, 0.7707], ["O", 0.102, 0.7159, 0.1542], ["O", 0.8965, 0.6473, 0.0085], ["O", 0.7888, 0.2633, 0.3448], ["O", 0.3662, 0.5471, 0.2523], ["Sr", 0.954, 0.3531, 0.4264], ["Sr", 0.4778, 0.7466, 0.9825], ["Sr", 0.534, 0.6851, 0.3301], ["O", 0.5244, 0.4417, 0.6933], ["O", 0.1714, 0.7454, 0.4309], ["Sr", 0.3287, 0.9362, 0.7935], ["Sr", 0.656, 0.988, 0.9999], ["Sr", 0.137, 0.2983, 0.9682], ["O", 0.265, 0.309, 0.4016], ["O", 0.069, 0.5182, 0.3227], ["Sr", 0.7935, 0.9412, 0.2271], ["Dy", 0.5965, 0.5288, 0.8396], ["O", 0.5542, 0.3226, 0.1492], ["O", 0.6154, 0.8331, 0.1271], ["O", 0.8522, 0.4429, 0.1783], ["Sr", 0.0468, 0.0889, 0.3394], ["O", 0.5216, 0.1562, 0.4473], ["O", 0.2212, 0.4982, 0.5766], ["O", 0.4087, 0.856, 0.363], ["O", 0.1849, 0.8661, 0.6572], ["O", 0.9055, 0.7789, 0.6951], ["Sr", 0.1885, 0.386, 0.2295], ["O", 0.7627, 0.124, 0.1303], ["Dy", 0.4599, 0.4679, 0.1162], ["Dy", 0.8803, 0.2633, 0.1791], ["O", 0.7455, 0.1151, 0.8627], ["Dy", 0.1055, 0.5829, 0.4767], ["O", 0.5318, 0.9358, 0.86], ["Sr", 0.8362, 0.6322, 0.802], ["O", 0.5586, 0.4196, 0.4472], ["O", 0.7139, 0.4109, 0.8868], ["O", 0.9381, 0.2597, 0.0043], ["Sr", 0.7895, 0.1182, 0.4912], ["O", 0.4519, 0.5247, 0.9462], ["O", 0.0343, 0.2591, 0.258], ["Sr", 0.5649, 0.1058, 0.7613], ["O", 0.4282, 0.088, 0.1943], ["O", 0.1991, 0.0228, 0.4473], ["O", 0.6894, 0.9198, 0.6131], ["O", 0.3559, 0.8298, 0.1181], ["Sr", 0.3872, 0.3513, 0.8157], ["O", 0.1097, 0.8318, 0.9429], ["O", 0.9816, 0.1823, 0.5213], ["Dy", 0.7249, 0.6918, 0.0882], ["O", 0.828, 0.8961, 0.99], ["O", 0.8693, 0.7451, 0.2086], ["Sr", 0.814, 0.2882, 0.7583], ["O", 0.4121, 0.9145, 0.6195], ["O", 0.9087, 0.9462, 0.4248], ["Sr", 0.7979, 0.7797, 0.5279], ["O", 0.6697, 0.6382, 0.6988], ["Sr", 0.2706, 0.7148, 0.2539], ["Sr", 0.668, 0.2603, 0.9964], ["O", 0.0868, 0.483, 0.0605]]}, "structure_after_r2scan": {"lattice_angstrom": [[12.241, -0.286, 0.264], [-0.286, 12.016, -0.222], [0.264, -0.222, 12.185]], "sites_fractional": [["Dy", 0.1151, 0.4586, 0.6957], ["O", 0.9757, 0.4871, 0.5735], ["O", 0.6779, 0.2017, 0.6157], ["Sr", 0.3545, 0.4817, 0.4531], ["Dy", 0.9687, 0.8174, 0.0498], ["Sr", 0.529, 0.9863, 0.5056], ["Sr", 0.6136, 0.1921, 0.2783], ["Sr", 0.531, 0.7926, 0.7069], ["O", 0.1035, 0.625, 0.7766], ["O", 0.609, 0.5847, 0.1694], ["O", 0.3147, 0.3428, 0.0917], ["Sr", 0.7524, 0.8548, 0.8141], ["O", 0.9729, 0.3934, 0.7776], ["Sr", 0.9228, 0.4459, 0.9562], ["O", 0.4223, 0.1968, 0.6792], ["Sr", 0.006, 0.8171, 0.3147], ["Sr", 0.7028, 0.4662, 0.2958], ["O", 0.4605, 0.6493, 0.5478], ["Dy", 0.5385, 0.2829, 0.5677], ["Sr", 0.9972, 0.9834, 0.5948], ["O", 0.6576, 0.6979, 0.9179], ["O", 0.2664, 0.1056, 0.9748], ["Sr", 0.3271, 0.1754, 0.3452], ["O", 0.0161, 0.9642, 0.1786], ["Sr", 0.2954, 0.6976, 0.6651], ["Dy", 0.4812, 0.9254, 0.2331], ["Sr", 0.2043, 0.9479, 0.0847], ["O", 0.9343, 0.9364, 0.7796], ["Sr", 0.9086, 0.0663, 0.9482], ["Dy", 0.4042, 0.1941, 0.055], ["Dy", 0.9773, 0.5836, 0.1672], ["O", 0.6315, 0.9944, 0.3332], ["Sr", 0.1838, 0.6557, 0.9578], ["O", 0.5204, 0.2046, 0.9228], ["Dy", 0.267, 0.9024, 0.5047], ["Dy", 0.6, 0.5559, 0.5589], ["O", 0.2211, 0.3425, 0.7696], ["Sr", 0.2416, 0.2052, 0.6119], ["O", 0.6915, 0.6355, 0.4211], ["O", 0.342, 0.7473, 0.8457], ["Dy", 0.0506, 0.8053, 0.7654], ["O", 0.1005, 0.7342, 0.1429], ["O", 0.9067, 0.6509, 0.9957], ["O", 0.801, 0.2662, 0.3464], ["O", 0.3636, 0.5498, 0.263], ["Sr", 0.9703, 0.3414, 0.4414], ["Sr", 0.4746, 0.7525, 0.9847], ["Sr", 0.5333, 0.6873, 0.3309], ["O", 0.5394, 0.4382, 0.6921], ["O", 0.1575, 0.7807, 0.4299], ["Sr", 0.3152, 0.9481, 0.8179], ["Sr", 0.6402, 0.0094, 0.0147], ["Sr", 0.1534, 0.2927, 0.9634], ["O", 0.2436, 0.3158, 0.452], ["O", 0.0508, 0.5642, 0.3265], ["Sr", 0.7889, 0.9452, 0.2243], ["Dy", 0.6211, 0.5368, 0.8335], ["O", 0.552, 0.3222, 0.1464], ["O", 0.6096, 0.8347, 0.1428], ["O", 0.8527, 0.4375, 0.157], ["Sr", 0.0422, 0.0904, 0.3482], ["O", 0.4834, 0.1645, 0.4383], ["O", 0.2037, 0.5586, 0.5589], ["O", 0.4026, 0.8587, 0.3793], ["O", 0.1691, 0.8941, 0.6686], ["O", 0.9546, 0.739, 0.612], ["Sr", 0.1819, 0.4166, 0.2294], ["O", 0.7618, 0.1355, 0.1287], ["Dy", 0.465, 0.4695, 0.1218], ["Dy", 0.894, 0.2649, 0.1771], ["O", 0.7484, 0.1193, 0.8666], ["Dy", 0.0633, 0.6284, 0.4978], ["O", 0.5408, 0.9191, 0.8685], ["Sr", 0.8784, 0.5693, 0.7235], ["O", 0.5549, 0.418, 0.4424], ["O", 0.7469, 0.427, 0.8583], ["O", 0.9615, 0.2521, 0.0049], ["Sr", 0.7776, 0.1053, 0.4755], ["O", 0.4792, 0.5093, 0.948], ["O", 0.0476, 0.2635, 0.2631], ["Sr", 0.5815, 0.0918, 0.7631], ["O", 0.4417, 0.0878, 0.1858], ["O", 0.2001, 0.0529, 0.455], ["O", 0.6704, 0.9163, 0.6249], ["O", 0.3552, 0.8334, 0.1324], ["Sr", 0.4105, 0.3439, 0.8222], ["O", 0.1108, 0.85, 0.9321], ["O", 0.9532, 0.1712, 0.5497], ["Dy", 0.7259, 0.7028, 0.0797], ["O", 0.8097, 0.8907, 0.0143], ["O", 0.8638, 0.7418, 0.2012], ["Sr", 0.8366, 0.2551, 0.7284], ["O", 0.3939, 0.9004, 0.6326], ["O", 0.8959, 0.9457, 0.4211], ["Sr", 0.7841, 0.7849, 0.5233], ["O", 0.6955, 0.6484, 0.6881], ["Sr", 0.2571, 0.7148, 0.2623], ["Sr", 0.687, 0.2835, 0.9914], ["O", 0.0979, 0.4887, 0.0646]]}, "run_times": ["r²SCAN and HSE06 on the channel's crystal in our DFT code (8 atoms): 8 s on 16 vCPUs (Intel Xeon).", "melt and quench of the insulator on the channel with PET-MAD, 10 runs (266 atoms): 565 to 1,696 s each on 16 vCPUs (AMD EPYC, Intel Xeon).", "r²SCAN relaxation of the stack in our DFT code, 10 runs (362 atoms): 234 to 939 s each on 16 vCPUs (AMD EPYC, Intel Xeon).", "melt, quench and vibrations of the glass with PET-MAD, on its energy's gradient, 6 runs (99 atoms): 2,549 to 3,080 s each on 4 vCPUs (AMD EPYC).", "r²SCAN relaxation of the glass in our DFT code, 6 runs (99 atoms): 156 to 562 s each on 16 vCPUs (AMD EPYC, Intel Xeon).", "levels of the glass in our DFT code, once with HSE06 and twice with dielectric-dependent PBE0, 6 runs (99 atoms): 251 to 494 s each on 16 vCPUs (AMD EPYC, Intel Xeon)."]}